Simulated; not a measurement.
{"what": "Modifying a surface, as before an etch: Cl replaced by F, on Si₀.₅Ge₀.₅(100)-(2×1), with one Cl on each dimer atom", "coverage": "2 exchanges in the cell, which is 1.6 per nm², or 1/4 for each (1×1) cell of the unreconstructed face", "series": "The coverage changes, through 1, 2, 4, 6 and 8 in the cell.", "method": "Plane-wave PAW DFT in our DFT code, with a smooth cutoff centred on 570 eV, a Γ-centred 3×3 mesh, a dipole correction, and Gaussian smearing of 0.02 eV, extrapolated to zero. Slabs and gases were relaxed in r²SCAN+rVV10. RPBE, rev-vdW-DF2 and HSE06 are single points on the r²SCAN+rVV10 structures and lattice, and of those only rev-vdW-DF2 has dispersion. The cell keeps the untreated lattice, so a modified layer can be strained. Energies have no zero-point, thermal or spin–orbit terms, and none is a barrier. Each slab's energy had a search for lower electronic states, spin-polarised ones included (a lighter one in HSE06). Each gas is the lowest of a few shapes, in each functional's own lowest spin, which needn't be the measured ground state.", "starting_surface": "Cl₈Ge₂₈H₁₆Si₂₈, over 122.5 Å². The slab was cut from the bulk crystal, with 7 atomic layers and an H-capped back. The lowest 2 layers and their H are held. The alloy is one random arrangement, with each layer half Ge and every dimer Si–Ge, whereas Ge gathers at a real face.", "search": "Basin hopping with short anneals, on the learned potentials PET-MAD-XS and PET-MAD-S (1.6), which have no spin, tried 4,732 structures, with the added atoms on the surface, in its bonds and beneath it. The surface's own atoms could move, but none was added or lost beyond the exchange, which fixes only the net composition. A structure didn't count if a molecule had come off, if two like added atoms had bonded, if one lay among the held atoms, or if it stood over 6 Å above the starting top. Nor did a plain overlayer beneath which Si and Ge had changed places, though in r²SCAN+rVV10 two such exchanges together lowered the bare face's mean reaction energies with H, F, Cl and Br by 1 to 14% (0.06 to 0.77 eV a cell). DFT calculated 8 of them and relaxed 3, with PET-MAD-S choosing the optimiser's steps. The lowest in this cell needn't be the real surface's form, nor one that it can reach.", "known_errors": "This kind's check against measurements passed for structures, and missed for energies and levels. In r²SCAN+rVV10, 25 bond lengths of adatoms on metals, Si and Ge were off by a mean 1.3% (0.03 Å), and the commonest site was right in all 30 layers, though for I on Ni(100) the lowest structure was a rebuilt one, and not the measured overlayer. It overbound H, O, Cl and I on metals by a mean 12% of the bond to the free atom (0.41 eV in 14 cases, against a mark of 8%), and by 28% in the four with a halogen. On those 14, rev-vdW-DF2 erred by 12% and RPBE by 5%. They take the lowest calculated coverage, which can be below the measured one. In r²SCAN+rVV10, eight changes of a work function, ionisation energy or electron affinity were off by a mean 38% (0.51 eV, against a mark of 25%), and 11 of 12 measured signs were right. The largest error was 87% (2.6 eV), for O on diamond, where the search found a rebuilt layer that the real surface needn't have. No binding energy was checked on a semiconductor. Against nine measured enthalpies of reactions among main-group gases, the bare electronic energies were off by a mean 2% (0.16 eV) in r²SCAN+rVV10, 8% in RPBE, 5% in rev-vdW-DF2 and 2% in HSE06. Against four of tungsten's fluorides, which also lack spin–orbit coupling, r²SCAN+rVV10 overbound by a mean 7% (0.9 eV). Removal energies haven't been checked against measurements, and aren't etch rates. They can jump by several eV between coverages, with how well the hole heals. Of about 1,600 whose remaining atoms another calculation also reached, a fifth were over 10% lower with the rest in its lowest known form. RPBE's removal energies can be far below the others'. In one test each on Si, TiN and HfO₂, relaxing the slabs in RPBE at its own volume raised them by 1, 5 and 19% (up to 0.65 eV), which closed under a fifth of that difference. A second search, twice as hard and from another seed, ended over 0.05 eV a cell above or below the first in 3 of 78 plain overlayers, and in 33 of 76 rebuilt layers. Those 33 differed by a median 3% of the mean reaction energy (0.04 eV), and four by over 10%. On the same structures and one k-point, VASP differed from our DFT code by a mean 0.7% in both 173 reaction energies (0.01 eV) and 100 removal energies (0.03 eV).", "lowest_structure_in_r²SCAN+rVV10": "The added atoms lie on the surface, and break none of its back bonds.", "reaction_energies_eV (negative is downhill)": [{"reaction": "Cl(surface) + HF(g) → F(surface) + HCl(g)", "mean_from_the_starting_surface": {"r²SCAN+rVV10": -0.17, "RPBE": -0.25, "rev-vdW-DF2": -0.13, "HSE06": -0.2}, "methods_on_its_sign": "they agree", "mean_from_1_to_2_in_the_cell": {"r²SCAN+rVV10": -0.17, "RPBE": -0.24, "rev-vdW-DF2": -0.12, "HSE06": -0.19}}, {"reaction": "Cl(surface) + 1/2 F₂(g) → F(surface) + 1/2 Cl₂(g)", "mean_from_the_starting_surface": {"r²SCAN+rVV10": -2.02, "RPBE": -2.04, "rev-vdW-DF2": -1.97, "HSE06": -2.13}, "methods_on_its_sign": "they agree"}], "taking_off_an_atom": {"about": "The energy to take one atom of the surface into the gas, alone or with ligands from within 5 Å. PET-MAD-S ranked up to 12 unlike atoms that have enough within that reach, mostly with only their own and the nearest others, and DFT relaxed what the easiest of those left behind. That had no further search, so each value is an upper bound on its reaction's energy in this cell. A lone atom was taken from a modified site. Bonds and moves are net changes, since a like atom can drop into the hole. Only these products were tried.", "from_this_surface": [{"leaves_as": "SiF(g)", "its_unpaired_electrons_in_r²SCAN+rVV10": 1, "energy_eV": {"r²SCAN+rVV10": 5.62, "RPBE": 4.43, "rev-vdW-DF2": 4.88, "HSE06": 5.45}, "methods_on_the_sign": "they agree", "bonds_cut": {"Si–Si": 1, "Ge–Si": 2}, "its_ligands": "It had 1 of its 1 ligand already.", "atoms_tried": 4, "largest_move_of_the_rest_Å": 1.12}], "from_the_starting_surface": [{"leaves_as": "SiCl(g)", "its_unpaired_electrons_in_r²SCAN+rVV10": 1, "energy_eV": {"r²SCAN+rVV10": 5.52, "RPBE": 4.19, "rev-vdW-DF2": 4.82, "HSE06": 5.25}, "methods_on_the_sign": "they agree", "bonds_cut": {"Ge–Si": 3}, "its_ligands": "It had 1 of its 1 ligand already.", "atoms_tried": 5, "largest_move_of_the_rest_Å": 1.07, "with_the_rest_in_its_lowest_known_form": {"about": "Another calculation reached a lower structure of the remaining atoms, from another starting surface on the same held atoms. Getting there from this one may take several hops, which weren't calculated.", "energy_eV": {"r²SCAN+rVV10": 4.73, "RPBE": 3.87, "rev-vdW-DF2": 4.17, "HSE06": 4.58}}}, {"leaves_as": "GeCl(g)", "its_unpaired_electrons_in_r²SCAN+rVV10": 1, "energy_eV": {"r²SCAN+rVV10": 5.09, "RPBE": 3.73, "rev-vdW-DF2": 4.45, "HSE06": 4.82}, "methods_on_the_sign": "they agree", "bonds_cut": {"Ge–Ge": 2, "Ge–Si": 1}, "its_ligands": "It had 1 of its 1 ligand already.", "atoms_tried": 6, "largest_move_of_the_rest_Å": 0.96, "with_the_rest_in_its_lowest_known_form": {"about": "Another calculation reached a lower structure of the remaining atoms, from another starting surface on the same held atoms. Getting there from this one may take several hops, which weren't calculated.", "energy_eV": {"r²SCAN+rVV10": 4.63, "RPBE": 3.32, "rev-vdW-DF2": 3.97, "HSE06": 4.39}}}]}, "the_modified_layer": {"about": "All in r²SCAN+rVV10, as means over each group. For the surface's own atoms, two numbers are the values before and after the modification. Bonds are judged by distance. A back bond joins two of the starting surface's atoms, other than H and terminal groups, and counts as broken once it's 25% longer or another atom has gone into it. ICOHP (more negative for a stronger covalent bond, and not a bond energy) and the bond order ICOBI come from our DFT code's own, still provisional projection, and compare only between bonds of the same elements. Bader's charges are left out where their basins are in doubt. Löwdin's depend on the projection, and show only trends.", "added_atoms": [{"atoms": "2 F, bonded to 1 Si", "height_over_those_Å": 1.5, "Bader_charge_e": -0.87, "Löwdin_charge_e": -0.45, "F–Si": {"length_Å": 1.595, "ICOHP_eV": -8.29, "ICOBI": 0.68}}], "lowest_and_highest_added_atom_over_the_starting_top_Å": [-0.61, -0.57], "mean_distance_to_the_nearest_like_added_atom_Å": {"F": 5.25}, "the_surface's_atoms": [{"atoms": "2 Si, bonded to 1 F of the added atoms", "rise_Å": -0.01, "Bader_charge_e": [0.89, 1.04], "change_of_Löwdin_charge_e": 0.34, "back_bonds_an_atom": {"before": 3.0, "kept": 3.0}, "kept_back_bonds": {"to": "Ge, Si", "length_Å": [2.395, 2.394], "ICOHP_eV": [-5.27, -5.43], "ICOBI": [0.863, 0.864]}}], "broken_back_bonds_in_the_cell": 0}, "levels_eV": {"about": "The edges are the highest filled and lowest empty levels on the mesh, from the vacuum over the top face. The whole slab's are often states of its untreated back, so the upper half's take only levels with a third or more of their weight above about the starting slab's middle, and can jump by 1 eV or more as a level crosses that share. They are a thin slab's, which may be surface states, and aren't the bulk's ionisation energy or electron affinity.", "edges": {"r²SCAN+rVV10": {"before": {"whole_slab": [-6.29, -5.0], "upper_half": [-6.29, -5.0]}, "after": {"whole_slab": [-6.43, -5.17], "upper_half": [-6.43, -5.17]}}, "HSE06": {"before": {"whole_slab": [-6.58, -4.89], "upper_half": [-6.58, -4.89]}, "after": {"whole_slab": [-6.73, -5.06], "upper_half": [-6.73, -5.06]}}}, "rise_of_the_vacuum_level_over_the_held_atoms'_potential": {"r²SCAN+rVV10": 0.14, "RPBE": 0.14, "rev-vdW-DF2": 0.14, "HSE06": 0.15}}, "other_structures": {"others_that_r²SCAN+rVV10_relaxed_to_within_0.01_to_0.2_eV_a_cell": 0, "some_with_other_sites_or_bonds (which needn't be the next lowest)": [{"r²SCAN+rVV10_energy_above_this_one_eV_a_cell": 0.37, "added_atoms": "2 F bonded to 1 Si. Broken bonds of the surface's own: 1."}]}, "structure": {"about": "Relaxed in r²SCAN+rVV10, in Cartesian Å, and without its 56 deepest atoms.", "cell": [[11.067, 0.0, 0.0], [0.0, 11.067, 0.0], [0.0, 0.0, 31.0]], "added": ["F 5.38 0.02 12.61", "F 0.13 11.03 12.56"], "others": ["Cl 8.30 2.80 13.15", "Cl 2.65 2.63 13.13", "Cl 2.82 8.45 13.13", "Cl 11.00 5.55 13.08", "Cl 8.23 8.38 13.08", "Cl 5.57 5.62 13.04", "Si 10.54 6.04 11.15", "Si 6.04 5.09 11.13", "Ge 7.77 3.32 11.12", "Si 5.01 0.44 11.11", "Ge 3.26 2.17 11.11", "Ge 2.26 8.89 11.09", "Ge 8.81 7.79 11.08", "Si 0.49 10.61 11.07", "Ge 4.22 4.10 9.94", "Ge 6.83 1.41 9.93", "Ge 1.30 6.97 9.93", "Si 9.77 9.63 9.89", "Ge 9.66 4.23 9.86", "Si 6.97 6.84 9.84", "Si 4.10 9.76 9.83", "Si 1.43 1.30 9.81"]}, "beyond_DFT": {"method": "The RPA is exact exchange and the random-phase approximation's correlation on PBEsol's orbitals, in our DFT code, as single points without spin on the r²SCAN+rVV10 structures, and rSE adds renormalised single excitations. The slabs have one shifted k-point, or 2×2 where that needed a large correction, and 10 Å or more of vacuum, and the response a cutoff of 200 eV, with our DFT code's own corrections for the mesh and that cutoff. A 2×2 mesh moved three such energies by at most 2%, and six with large corrections by 1 to 22% (about 0.02 eV at most). 400 eV moved three on Si(100) by about 1%. These values haven't been checked against measurements.", "k_mesh": "1×1", "reaction": "Cl(surface) + HF(g) → F(surface) + HCl(g)", "mean_from_the_starting_surface_eV": {"RPA": -0.14, "RPA+rSE": -0.24}}, "run_times": ["r²SCAN+rVV10 relaxation of the starting surface in our DFT code, with other functionals' single points (80 atoms): 622 s on 16 vCPUs (AMD EPYC).", "r²SCAN+rVV10 relaxations of a gas in our DFT code, with other functionals' single points, 7 runs (2 atoms): 93 to 1,851 s each on 8 vCPUs (AMD EPYC).", "relaxations with the treatment undone, on the learned potential PET-MAD-S (1.6): 101 s on 16 vCPUs (AMD EPYC 9755).", "r²SCAN+rVV10 relaxations of the surfaces that products leave behind, in our DFT code, with other functionals' single points, 2 runs (78 atoms): 4,206 to 17,823 s each on 16 vCPUs (AMD EPYC 9755, Intel Xeon 6975P-C).", "HSE06 single points in our DFT code, from r²SCAN+rVV10's states, 2 runs (78 to 80 atoms): 3,412 to 5,052 s each on 32 vCPUs (AMD EPYC 9755, Intel Xeon).", "a look for atoms to remove, on the learned potential PET-MAD-S (1.6), 2 runs: 33 to 67 s each on 16 vCPUs (Intel Xeon).", "basin hopping on the learned potentials PET-MAD-XS and PET-MAD-S (1.6), 2 runs (80 atoms): 745 to 1,056 s each on 16 vCPUs (AMD EPYC).", "r²SCAN+rVV10 relaxations of a coverage's candidates in our DFT code, with other functionals' single points (80 atoms): 1,287 s on 16 vCPUs (AMD EPYC).", "the RPA on PBEsol's orbitals, in our DFT code, 3 runs (2 to 80 atoms): 12 to 73 s each on one H100.", "the RPA on PBEsol's orbitals, in our DFT code (2 atoms): 10 s on one H200."]}